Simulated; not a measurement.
{"formula": "BaGa2O(BO3)2", "space_group": "R32", "property": "surface energy and band edges", "of": {"face": "(1 0 -1 4)", "termination": "O, with Ga at 0.11 Å, O at 0.24 Å and O at 0.64 Å beneath it as cut"}, "method": {"name": "r²SCAN on a slab, with HSE06 for the band edges that are marked so", "program": "dft", "known_error": "In our tests on ten faces, ionisation energies were on average 0.4 eV off in HSE06 and 0.8 in r²SCAN, and up to 1.1 and 1.7 too low (MgO), and seven faces' affinities 0.3 and 0.4 eV off on average, and up to 0.9 and 1.2; the surface energy is untested."}, "notes": ["The cut parts groups that share a corner in the crystal, and leaves the bridging O on only one of them. Such a face may bond again in a way that wasn't found, and lie much lower.", "The band edges are the crystal's own, and leave out the face's states in the gap.", "The cut breaks 3.8 Ba–O (2.70 Å) and 3.8 Ga–O (1.85 Å) bonds per nm², for the two new faces together.", "The slab is bare and stoichiometric. A learned potential (PET-OMat) chose its cut and starting positions, from which r²SCAN relaxed it, with its middle held. A reconstruction may have been missed.", "The remaining notes are on the crystal's structure and ground state.", "The gap in r²SCAN is typically 20 to 30% too narrow, by our tests."], "structure": {"cell": {"a": 5.034, "c": 25.68}, "sites": [["Ba", "3a", 0, 0, 0], ["Ga", "6c", 0, 0, 0.4321], ["B", "6c", 0, 0, 0.263], ["O", "3b", 0, 0, 0.5], ["O", "18f", 0.0357, 0.4297, 0.9327]], "relaxed_in": "r²SCAN", "starting_structure": "a calculated one from the Alexandria database", "slab": {"atoms": 60, "thickness_A": 18.0, "surface_cell": {"a": 5.03, "b": 10.35, "gamma": 90.0}}}, "values": {"surface_energy_J_per_m2": 0.64, "ionisation_energy_eV": 6.39, "electron_affinity_eV": 1.84, "ionisation_energy_hse06_eV": 7.21, "electron_affinity_hse06_eV": 1.49, "gap_at_face_eV": 3.64, "filled_surface_states_above_valence_top_eV": 0.46, "empty_surface_states_below_conduction_bottom_eV": 0.46, "tensile_surface_stress_averaged_over_directions_N_per_m": 0.0, "outer_atoms_move_out_from_slab_middle_A": {"O": -0.28}}, "ground_state": {"method": "r²SCAN", "program": "dft", "energy_above_hull_meV_per_atom": 55, "magnetic_order": "none"}, "notes_on_the_results": {"notes": ["The remaining notes are on the crystal's structure and ground state.", "The crystal lies 55 meV per atom above another structure of this formula, a measured one (COD 6000028) in space group Cmcm."]}, "run_times": {"this_property": ["The learned potential PET-OMat, first guess at the structure, which DFT may not use (12 atoms): 10 s on 4 vCPUs (AMD EPYC).", "The learned potential PET-OMat, screening and relaxations of candidate slabs, 3 runs (at most 128 atoms): from 2.0 min (1 face) to 21 min (12 faces) on 16 vCPUs (AMD EPYC), summing to 27 min.", "r²SCAN relaxation in a fixed cell, 6 runs (8 k-points, cell with vacuum): from 17 s (36 atoms, 9 steps) to 64 s (48 atoms, 9 steps) on 16 vCPUs, summing to 4.3 min.", "r²SCAN single point, 6 runs: from 19 s (12 atoms, 56 k-points) to 59 s (36 atoms, 6 k-points, cell with vacuum) on 4 vCPUs (Intel Xeon), summing to 4.1 min.", "r²SCAN single point, 8 runs: from 15 s (36 atoms, 12 k-points, cell with vacuum) to 6.9 min (60 atoms, 66 k-points, cell with vacuum) on 16 vCPUs, summing to 13 min.", "r²SCAN single point with band energies, 3 runs (cell with vacuum): from 45 s (60 atoms, 8 k-points, bands at 18 k-points) to 72 s (72 atoms, 12 k-points, bands at 22 k-points) on 16 vCPUs (AMD EPYC), summing to 2.8 min.", "r²SCAN single point with band energies (12 atoms, 32 k-points, bands at 1 k-point): 8 s on 4 vCPUs (Intel Xeon).", "HSE06 single point, 3 runs: from 7 s (12 atoms, 32 k-points) to 57 s (36 atoms, 6 k-points, cell with vacuum) on 16 vCPUs (AMD EPYC), summing to 1.9 min.", "Together these used 13 vCPU-hours.", "These runs were for 4 cuts of its faces together."]}}